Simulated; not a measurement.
{"formula": "SrLa2Au", "space_group": "P4mm", "property": "plasma frequency and Fermi velocity", "method": {"name": "r²SCAN", "program": "The DFT code and BoltzTraP2 26.3.1", "known_error": "In our tests on 28 metals, its plasma frequencies missed the measured ones by 13% in the median and were mostly too high, most of all in the magnets Fe and FeSn, at 1.7 and 2.6 times the measured."}, "notes": ["BoltzTraP2 interpolated the bands from 360 irreducible k-points. The sums over the Fermi surface are at 300 K, without spin–orbit coupling. The plasma frequency is Drude's, unscreened. All electrons are taken to have one mean free path λ, which isn't calculated. Correlations that make electrons heavier are left out.", "These are the figures of the magnetic order that is given, and can change much with that order.", "The remaining notes are on the crystal's structure and ground state.", "r²SCAN can give a metal moments that are too large, or that the real one lacks, and can choose the wrong order."], "structure": {"cell": {"a": 3.83, "c": 9.638}, "sites": [["Sr", "1a", 0, 0, 0], ["La", "1a", 0, 0, 0.3811], ["La", "1b", 0.5, 0.5, 0.649], ["Au", "1b", 0.5, 0.5, 0.2097]], "relaxed_in": "r²SCAN", "starting_structure": "a calculated one from the Alexandria database"}, "values": {"plasma_frequency_eV": 2.96, "rms_fermi_velocity_1e5_m_per_s": 3.79, "resistivity_times_mean_free_path_1e-16_ohm_m2": 22.8, "lowest_plasma_frequency_eV": 2.33, "highest_plasma_frequency_eV": 3.24, "resistivity_times_mean_free_path_along_best_axis_1e-16_ohm_m2": 19.6, "resistivity_times_mean_free_path_along_worst_axis_1e-16_ohm_m2": 33.3, "spin_polarisation_of_current_percent": -8}, "ground_state": {"method": "r²SCAN", "program": "dft", "energy_above_hull_meV_per_atom": 89, "magnetic_order": "ferromagnetic"}, "notes_on_the_results": {"notes": ["The plasma frequency is 3.24 eV in the ab plane and 2.33 along c, with a root mean square of 2.96.", "The resistivity times λ is 19.6 × 10⁻¹⁶ Ω m² in the ab plane and 33.3 along c, with a harmonic mean of 22.8.", "The mean plasma frequency is 2.01 eV for the majority spin and 2.18 eV for the minority spin, which add in squares. In these sums the two spins have 0.44 and 0.39 states per eV and atom, with root-mean-square velocities of 3.54 and 4.05 × 10⁵ m/s. With one relaxation time, the current's spin polarisation is 8%, in favour of the minority spin."]}, "run_times": {"this_property": ["r²SCAN single point with band energies, 5 runs (4 atoms, 1,568 k-points, spin-polarised): from 29 s (bands at 72 k-points) to 52 s (bands at 147 k-points) on 16 vCPUs, summing to 3.5 min.", "BoltzTraP2, band interpolation and Boltzmann transport, 3 runs (4 atoms, 9 bands): from 5 s (72 irreducible k-points) to 6 s (360 irreducible k-points) on 4 vCPUs (AMD EPYC), summing to 16 s.", "Together these used 57 vCPU-minutes."]}}